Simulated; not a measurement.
{"formula": "Ca4MgIr", "space_group": "C2/c", "property": "orbital make-up of the electronic states", "method": {"name": "r²SCAN, with Löwdin's projections of the states", "program": "our DFT code", "known_error": "In our tests on 61 crystals, our DFT code and VASP agreed within 0.05 eV on a centre and 1 point on a share nine times in ten, but another choice of orbitals often changes a share by 10 to 60% of itself, and typically moves a centre by 0.1 eV, or by 0.3 for an early metal's d and 0.7 for a metal's p."}, "notes": ["Our DFT code projects the states on free atoms' orbitals, made orthogonal by Löwdin's method, and our own script averages over energy, so counts and shares are approximate.", "A shell's centre is the mean energy of the middle 80% of its filled states, over all its element's atoms, and its marks are the means around their 10% and 90% points. Its count includes its share of the bonds, so a formally empty shell has one too.", "Energies are from the Fermi level, and states are counted down to −12 eV. A shell may have gaps between its marks, so its centre is a mean and needn't be a level. Weight in a distant band can pull a mark far out, and the centre too.", "Densities of states are of both spins, and are converged to about 5%, except beside narrow peaks and in dips. Those at the Fermi level are averaged over about 0.1 eV, so beside a steep edge they take in its tail.", "The empty d shell of Ca is projected on for the shares, and not for the counts.", "The d shell of Ca is wide enough to take in part of the neighbours' states, so its weight at the Fermi level can be too high.", "These states are calculated without spin–orbit coupling, which would split Ir 5d."], "caution": "Some of these results are doubtful; see the notes after them.", "structure": {"cell": {"a": 9.27, "b": 13.665, "c": 6.292, "beta": 109.67}, "sites": [["Ca", "8f", 0.1052, 0.1636, 0.0555], ["Ca", "8f", 0.2302, 0.4237, 0.3677], ["Mg", "4e", 0, 0.625, 0.25], ["Ir", "4e", 0, 0.0004, 0.25]], "relaxed_in": "r²SCAN", "starting_structure": "a calculated one from the Alexandria database"}, "values": {"filled_shells": {"Ir 5d": {"electrons_per_atom": 8.8, "centre_eV": -2.08, "lower_mark_eV": -2.8, "upper_mark_eV": -1.1}}, "states_at_the_fermi_level_per_eV_per_atom": 0.61, "mean_states_per_eV_per_atom_in_ranges_from_the_fermi_level": {"−1.5 to 0 eV": 0.67, "−0.3 to 0 eV": 0.59, "0 to 0.3 eV": 0.59, "0 to 1.5 eV": 0.82}, "shares_at_the_fermi_level_percent": {"Ca 3d": 50, "Ir 5d": 5, "the rest": 45}, "states_at_the_fermi_level_per_eV_per_atom_of_its_element": {"Ca 3d": 0.46, "Ir 5d": 0.18}}, "ground_state": {"method": "r²SCAN", "program": "our DFT code", "energy_above_hull_meV_per_atom": 37, "magnetic_order": "none"}, "notes_on_the_results": {"notes": ["Within 1.5 eV of the Fermi level the density of states, per eV and atom and averaged over about 0.1 eV, is highest (1.08) at +1.10 eV. Within 1.5 eV of the Fermi level it is lowest (0.53) at −0.55 eV.", "The rest of the states lies in shells that aren't named, such as most elements' outer s, or in no orbital, as between the atoms. At the Fermi level it is so large that the named shells are a poor description. Most metals' empty p shells aren't projected on, so their neighbours' counts and shares take in part of that weight."]}, "run_times": {"this_property": ["Our DFT code, r²SCAN single point with density of states, 2 runs (12 atoms, 150 k-points, 891-point k-mesh for the density of states): 46 to 51 s each on 16 vCPUs (AMD EPYC).", "Of these, the runs added for the analysis of the shells (methods run: r²SCAN) used 12 vCPU-minutes.", "Of these, the runs added for the analysis of the Fermi level (methods run: r²SCAN) used 14 vCPU-minutes.", "A calculation may also rest on runs that weren't added for it."]}}